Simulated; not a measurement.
{"formula": "SrEuAuBi", "space_group": "F-43m", "property": "magnetic ground state among collinear orders", "method": {"name": "r²SCAN+rVV10", "program": "dft", "known_error": "On compounds whose moments are Eu's in our tests, it told rightly whether a magnet has a net moment or is an antiferromagnet in 40 of 65, gave a net moment to 25 of the 51 antiferromagnets, and gave moments to all 6 that have no magnetic order. Its competing phases and elements may have used any of our builds. Put on one zero, their energies agreed within 0.13 meV per atom in nine of ten, but about one magnetic run in fifty ended in another state."}, "notes": ["The moments are spins alone, and a site's is that within a sphere whose radius is about 0.4 of its atom's shortest bond.", "The values with spin–orbit coupling rest on a further run, with no atom moved and the spins started along c. All the others leave it out.", "The polarisation is averaged over about 0.1 eV.", "r²SCAN can make the volume of a compound of divalent Eu 5% too small."], "caution": "Some of these results are doubtful; see the notes after them.", "values": {"magnetic_order": "ferromagnetic", "kind_of_order_is_decided_in_this_method": true, "net_moment_μB_per_formula_unit": 7.0, "magnetisation_T": 0.68, "site_moments_μB": {"Eu": 6.92, "Bi": -0.06}, "spin_polarisation_at_fermi_level_percent": 100, "whole_band_gap_of_the_insulating_spin_eV": 0.65, "with_spin_orbit": {"sizes_of_spin_moments_μB": {"Eu": 6.88}, "net_spin_moment_μB_per_formula_unit": 6.98}, "without_it_on_the_same_k_points": {"sizes_of_spin_moments_μB": {"Eu": 6.91}, "net_spin_moment_μB_per_formula_unit": 7.0}, "list_of_orders": [{"order": "parallel spins", "energy_meV_per_magnetic_atom": 0}, {"order": "spins opposed in 2/3 of the Eu–Eu pairs at 5.53 Å", "energy_meV_per_magnetic_atom": 5.8}, {"order": "spins opposed in 1/4 of the Eu–Eu pairs at 5.53 Å", "energy_meV_per_magnetic_atom": 6.1}, {"order": "spins opposed in half of the Eu–Eu pairs at 5.53 Å", "energy_meV_per_magnetic_atom": 7.3}]}, "structure": {"cell": {"a": 7.822}, "sites": [["Sr", "4a", 0, 0, 0], ["Eu", "4b", 0.5, 0.5, 0.5], ["Au", "4c", 0.25, 0.25, 0.25], ["Bi", "4d", 0.75, 0.75, 0.75]], "relaxed_in": "r²SCAN+rVV10", "starting_structure": "a calculated one from the Alexandria database"}, "ground_state": {"method": "r²SCAN+rVV10", "program": "dft", "energy_above_hull_meV_per_atom": 52}, "notes_on_the_results": {"notes": ["By their coarse meshes of k-points, the list's energies can be several meV off.", "This is the lowest state found from four collinear starts. The list's distances and energies, per Eu, are from rougher runs with fewer k-points, on the structure relaxed from parallel spins. With the full k-points, and relaxed only where that promised a gain, the best other state lies 5.7 meV per Eu higher.", "It is a half-metal, with its gap in the minority spin. r²SCAN puts europium's filled 4f states too high, which often closes a gap, and then makes its magnetic order and spin polarisation unreliable. In that functional the crystal's electrons nearly fill whole bands, so the real one may well be a semiconductor.", "Spin–orbit coupling takes the ground state's density of states at the Fermi level from 0.04 to 0.10 per eV per atom.", "r²SCAN+rVV10 can choose the wrong magnetic order in a metal."]}}